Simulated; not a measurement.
{"fragment": "SiF4", "formula": "SiF4", "covered_by": "Si*, 24 in the cell, or 15.2 a nm²", "face": "MnP-type RhSi(011)", "about": "Part of a network of reactions for the thermal atomic layer deposition of RhSi on itself. The slab was cut from the crystal at rev-vdW-DF2's lattice (a = 5.570, b = 3.107, c = 6.393 Å), and is 7.0 Å thick, with its lowest 50% of atoms held and Si outermost. In rev-vdW-DF2 it had the lowest surface energy of 38 endings of 9 low-index faces that aren't polar, each in its smallest cell, at chemical potentials midway between those of the film's equilibria with its two neighbouring solids. In rev-vdW-DF2's tests of this slab with Cl, CO and an adatom, a finer k-mesh than the energies' moved an energy of adsorption by up to 0.02 eV (1.2%), and more held layers by 0.05 eV (3.8%), where the percentages are of those energies' mean size. The film is taken to be this form of the crystal, though it may grow in another, or be amorphous.", "method": "Plane-wave PAW DFT in our DFT code. rev-vdW-DF2 made the structures and vibrations, from starts that learned potentials proposed, and r²SCAN+rVV10, optB88-vdW and RPBE are single points on those structures. optB88-vdW is close kin to rev-vdW-DF2, so their agreement shows little. RPBE has no dispersion, so it binds large fragments too weakly, to the slab and to each other. A star marks what is adsorbed. Energies are electronic, with no zero-point energy unless they say so. PET-MAD ran with D3 dispersion. The slab is Rh48Si48, with its lowest 48 atoms held, in a cell of 1.58 nm² by 27.5 Å, with a dipole correction. Its k-mesh is 2×2 shifted for structures and 2×2 shifted for energies, which are extrapolated from a Gaussian smearing of 0.2 eV. Each energy had a search for lower electronic states. rev-vdW-DF2's also tested for a magnet, and the other methods have spin only where it found one. In a bond or a structure the slab's atoms are marked (s) and the layer's (l), and z is from the slab's highest atom under the layer alone. Atoms count as bonded within 1.22 times the sum of their covalent radii plus 0.1 Å, and hollows of different stacking aren't told apart. Wavenumbers are with the slab held still, so by the reduced mass the stretch of a bond to one of its atoms is too low, by up to about half where that atom is much the lighter. The layer is held still too, so the stretch of a heavy atom's bond to one of its light atoms can be several times too low. The layer serves as the surface. Its atoms stay near their places in the lowest arrangement found in which all touch the slab, and none of the slab's moves by over about 1.8 Å. Each energy is taken against that layer alone. Whatever the equation names is added to the whole layer. Whether such a layer would form, or last at a process's temperature, isn't tested here.", "the_layer_alone_in_rev-vdW-DF2": {"copies_by_their_bonds": {"Si to 2 Rh and 1 Si": 8, "Si to 1 Si": 7, "Si to 1 Rh and 1 Si": 5, "Si to 1 Rh and 2 Si": 4}, "contacts_of_bonding_length_between_copies": {"Si–Si": 34}}, "known_errors": ["Against 9 binding energies of H, O and small molecules on Ru, Rh and Ir, derived from measurements, the mean absolute error was 0.33 eV (29% of the mean size) in rev-vdW-DF2, 0.49 (43%) in r²SCAN+rVV10, 0.33 (29%) in optB88-vdW and 0.29 (25%) in RPBE. In rev-vdW-DF2, all of them were too strong. RPBE's error is mostly that of NH₃ and two alkanes, which it binds too weakly or not at all. In rev-vdW-DF2, 7 differences between them of over 0.2 eV (0.61 on average) were 25% off, and 100% had the right sign. So rev-vdW-DF2 missed our pass mark (0.2 eV and 25%, with differences under 50% off and 85% right in sign). Trends between faces are barely tested. No measured case had a halogen, a precursor or a large ligand, or was on Mo or a compound.", "That check is of clean faces. Among spectators only two values were checked, water's binding among O on Ru and CO's barrier to burning among O on Rh (with 0.44 of a layer, against the measured 0.5), and the mean absolute error was 0.18 eV (20% of the mean size) in rev-vdW-DF2, 0.33 (37%) in r²SCAN+rVV10, 0.18 (21%) in optB88-vdW and 0.27 (30%) in RPBE. These are too few for a pass.", "A lower arrangement may exist. A fragment that is no step's reactant has seldom had such a start.", "Of 161 random states and tops on covered faces, a search twice as long from another seed found one lower by over 0.1 eV for 29 (18%), by 1.12 eV at most, and only a higher one for 25. It found one for 1 of the 2 that had none.", "In 14 random cases with no spin in the narrower cells, VASP's r²SCAN+rVV10 gave the saddles' heights over their two ends within 0.008 eV of this program's on average (1.0% of their mean size), and 0.04 eV at worst."], "search": "The learned potential PET-MAD relaxed 112 starts, and then 96 changes to the lowest. The starts brought the free molecule down onto the layer, so a lower form may lie behind a barrier. Another learned potential relaxed the lowest again, with more starts. DFT relaxed 5 of the proposed structures.", "reaction": "SiF4(g) → SiF4*", "its_energy_eV": {"covered": {"rev-vdW-DF2": -0.25, "r²SCAN+rVV10": -0.29, "optB88-vdW": -0.33, "RPBE": 0.11, "range": "0.44 eV, 180% of their mean size (0.08 eV without RPBE)", "signs": "differ, but only by RPBE's"}, "clean": {"rev-vdW-DF2": -0.23, "r²SCAN+rVV10": -0.3, "optB88-vdW": -0.32, "RPBE": 0.1}}, "rise_from_the_clean_face_eV": {"rev-vdW-DF2": -0.01, "r²SCAN+rVV10": 0.02, "optB88-vdW": -0.02, "RPBE": 0.01, "range": "0.04 eV, of values near zero (0.04 eV without RPBE)", "signs": "too near zero to tell"}, "in_rev-vdW-DF2": {"bonded": "no bond to the slab", "bonded_on_the_clean_face": "no bond to the slab", "bonds_to_the_slab_Å": "none, and the nearest contact is 3.51 Å", "own_bonds_Å": {"F1–Si2": 1.57, "Si2–F3": 1.57, "Si2–F4": 1.58, "Si2–F5": 1.57}, "bader_charge_e": -0.05, "bader_charges_e": {"F1": -0.84, "Si2": 3.31, "F3": -0.83, "F4": -0.86, "F5": -0.85}, "work_function_eV": {"the_layer_alone": 4.76, "with_it": 4.73}, "wavenumbers_cm-1": "13 20 23 24 37 38 249 250 358 363 366 753 968 978 985", "structure_Å": "F1 0.00 0.00 5.39; Si2 1.14 -1.06 5.17; F3 1.43 -1.81 6.51; F4 0.68 -2.11 4.08; F5 2.45 -0.34 4.67"}, "run_times": ["a search for a fragment's layers with the learned potential PET-MAD (132 atoms): 6,828 s on 16 vCPUs (AMD EPYC).", "anneals by molecular dynamics, and relaxations with a learned potential, and not DFT (120 atoms): 67 s on one shared H100.", "relaxations with a learned potential, and not DFT, 2 runs (120 to 125 atoms): 1 to 11 s each on one shared H100.", "rev-vdW-DF2 relaxation of a slab in our DFT code, 9 runs (120 to 125 atoms): 104 to 617 s each on 16 vCPUs (AMD EPYC, Intel Xeon).", "rev-vdW-DF2 single point on a slab in our DFT code, with a search for lower electronic states, 4 runs (120 to 125 atoms): 88 to 1,124 s each on 16 vCPUs (AMD EPYC, Intel Xeon).", "a search for a fragment's poses with the learned potential PET-MAD (125 atoms): 920 s on 16 vCPUs (AMD EPYC).", "r²SCAN+rVV10 single point on a slab in our DFT code, with a search for lower electronic states, 2 runs (120 to 125 atoms): 208 to 365 s each on 16 vCPUs (AMD EPYC, Intel Xeon).", "optB88-vdW single point on a slab in our DFT code, with a search for lower electronic states, 2 runs (120 to 125 atoms): 57 to 79 s each on 16 vCPUs (AMD EPYC, Intel Xeon).", "RPBE single point on a slab in our DFT code, with a search for lower electronic states, 2 runs (120 to 125 atoms): 33 to 44 s each on 16 vCPUs (AMD EPYC, Intel Xeon).", "rev-vdW-DF2 force constants of an adsorbate by finite differences in our DFT code (125 atoms): 1,514 s on 16 vCPUs (Intel Xeon)."]}